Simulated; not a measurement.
{"formula": "La3TiO6", "space_group": "Cmc2_1", "property": "spontaneous polarisation and its reversal", "method": {"name": "r²SCAN+U (U = 1.4 eV on Ti), by the Berry phase along a path from a relaxed non-polar structure, at 0 K", "program": "The DFT code, with our own scripts for that structure, the path, the branch and the barrier", "known_error": "In our tests on 22 ferroelectric phases, the polarisation at 0 K was typically 28% from the one measured at finite temperature and usually too high, by half or more in all five with barriers under 5 meV per atom. At worst it was 6.6 times the measured one in SrBi₂Ta₂O₉ and 3.5 times in Sn₂P₂S₆, or 1.9 and 2.3 times other published values, which we took up only after seeing those misses. No measurement tests the barrier or the field."}, "notes": ["The polarisation is the change from the reference, a non-polar structure halfway to the reversed crystal, on the one branch that the Berry phase follows over 10 points of a path from there to the crystal, which are interpolated and not relaxed. It is the charge that this route carries, and one that moves other atoms, or turns whole molecules, can give another size or the opposite sign.", "The remaining notes are on the crystal's structure and ground state.", "r²SCAN+U can choose the wrong magnetic order, or give one to a crystal that really has none.", "A U can give moments to a compound with one d electron that really has none, as it does the metal SrVO₃, and VO₂, whose ions really pair."], "caution": "Some of these results are doubtful; see the notes after them.", "values": {"spontaneous_polarisation_μC_per_cm2": 24.9, "switching_barrier_upper_bound_meV_per_atom": 123, "polar_well_depth_upper_bound_meV_per_atom": null, "ideal_switching_field_upper_bound_MV_per_cm": null, "its_components_along_the_axes_μC_per_cm2": {"c": 24.9}, "quanta_between_branches_μC_per_cm2": {"c": 28.6}, "shifts_along_the_polarisation_Å": {"La1": -0.01, "La2": 0.21, "Ti": 0.41, "O1": -0.3, "O2": -0.02, "O3": 0.05, "O4": 0.11}, "reference_band_gap_eV": 1.48, "reference_energy_above_the_crystal_meV_per_atom": null, "reference_structure": {"space_group": "C2/c", "cell": {"a": 9.701, "b": 11.493, "c": 5.805, "beta": 91.9}, "sites": [["La", "4e", 0, 0.611, 0.25], ["La", "8f", 0.2239, 0.1188, 0.7258], ["Ti", "4e", 0, 0.1317, 0.25], ["O", "4a", 0, 0, 0], ["O", "4c", 0.25, 0.25, 0], ["O", "8f", 0.0895, 0.2377, 0.4568], ["O", "8f", 0.1455, 0.499, 0.5127]]}}, "structure": {"cell": {"a": 9.491, "b": 11.822, "c": 5.757}, "sites": [["La", "4a", 0, 0.1045, 0], ["La", "8b", 0.1947, 0.3925, 0.0385], ["Ti", "4a", 0, 0.308, 0.5735], ["O", "4a", 0, 0.2818, 0.2435], ["O", "4a", 0, 0.4488, 0.7486], ["O", "8b", 0.1579, 0.2435, 0.7395], ["O", "8b", 0.1586, 0.0115, 0.2719]], "relaxed_in": "r²SCAN+U (U = 1.4 eV on Ti)", "starting_structure": "a calculated one from the Alexandria database"}, "ground_state": {"method": "r²SCAN+U", "program": "dft", "energy_above_hull_meV_per_atom": 75, "magnetic_order": "ferromagnetic", "kind_of_order_is_decided_in_this_method": false}, "notes_on_the_results": {"notes": ["Relaxed with its symmetry held, the reference came out 115 meV per atom above the crystal. It is given with its own axes, origin and order of sites.", "The shifts of the crystal's sites run from the reference to the crystal, and are measured from the mean of the O atoms. The largest shift in any direction is 0.91 Å, of Ti.", "The path has a hump, 61% of the way from the crystal to the reference. It may be far smaller or absent on a better path, and another route could be easier. Without the hump, the barrier would be the reference's own height.", "The ideal field, which is too unsure to be given as a value, came out as at most 178 MV/cm, from the path's steepest slope of the energy against the polarisation, with the whole crystal turning over at once. Real crystals switch at far lower fields, by moving the walls between domains, if they don't break down first.", "The path has a gap at every point that was calculated.", "Another reference, in space group P2_1/m, lies 108 meV per atom above the crystal, so the polar well is at most that deep. Its unrelaxed path's barrier is 123 meV per atom. It gives the same polarisation.", "Another reference, in space group C2/c, lies 179 meV per atom above the crystal. It gives no polarisation, since the electrons' state and its Berry phase couldn't be followed smoothly to it.", "With a U this crystal's electrons have several states, which weren't searched again in the reference. That could therefore lie lower, so its energy, the well's depth and the field aren't given as values. Where a reference slides back into the crystal, it is relaxed again from a symmetric filling of the orbitals, which can leave it tens of meV per atom too high.", "The remaining notes are on the crystal's structure and ground state.", "The magnetic order is undecided, since the lowest states are too close to rank with confidence.", "The gap depends on the order: in r²SCAN+U and on the same k-points, another state, with opposed spins and no net moment, has a gap that is 0.06 eV wider."]}, "run_times": {"this_property": ["r²SCAN+U relaxation, 8 runs (20 atoms, spin-polarised): from 14 s (60 k-points, 2 steps) to 3.0 min (54 k-points, 14 steps) on 16 vCPUs (AMD EPYC), summing to 11 min.", "r²SCAN+U single point, 3 runs (20 atoms, spin-polarised): from 17 s (120 k-points) to 30 s (128 k-points) on 16 vCPUs (AMD EPYC), summing to 75 s.", "r²SCAN+U single point with band energies, 6 runs (20 atoms, spin-polarised): from 22 s (120 k-points, bands at 31 k-points) to 45 s (128 k-points, bands at 76 k-points) on 16 vCPUs (AMD EPYC), summing to 3.1 min.", "r²SCAN+U single point with Berry-phase polarisation, 34 runs (20 atoms, 80 k-points, spin-polarised): 69 s to 2.9 min each on 16 vCPUs (AMD EPYC), summing to 58 min.", "Together these used 20 vCPU-hours."]}}